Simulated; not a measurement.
{"formula": "PbCrO4", "space_group": "P2_1/c", "property": "the elastic constants, and the bulk, shear and Young's moduli, in HSE06+D3", "method": {"name": "small strains in HSE06, starting from the crystal as relaxed in HSE06+D3", "program": "dft", "run_in": "HSE06+D3", "as_run": ["The DFT code strained the relaxed crystal in HSE06+D3. Its stresses are corrected for a coarse k-mesh by runs of r²SCAN+rVV10."], "in_general": "The crystal is relaxed in HSE06, with D3 dispersion if its ground state is in HSE06+D3 or has layers, chains or molecules, and strained slightly along each independent direction, in its magnetic order. Each cell's atoms are relaxed on a coarse k-mesh, and r²SCAN's change of stress on a fine one corrects for that, except in magnetic, correlated or nearly gapless insulators. The moduli are Hill's means at 0 K. The DFT code relaxes the crystal and each strained cell's atoms, and gives the stresses. Our own scripts combine them and fit the constants."}, "notes": ["The DFT code strained the relaxed crystal in HSE06+D3. Its stresses are corrected for a coarse k-mesh by runs of r²SCAN+rVV10."], "caution": "Some of these results are doubtful; see the notes after them.", "values": {"bulk_modulus_in_HSE06+D3_in_GPa": 47, "shear_modulus_in_HSE06+D3_in_GPa": 22, "Young's_modulus_in_HSE06+D3_in_GPa": 58}, "structure": {"cell": {"a": 6.756, "b": 7.385, "c": 8.688, "beta": 127.34}, "sites": [["Pb", "4e", 0.179, 0.1421, 0.2811], ["Cr", "4e", 0.3222, 0.6638, 0.2023], ["O", "4e", 0.1443, 0.6581, 0.6278], ["O", "4e", 0.1982, 0.5077, 0.2504], ["O", "4e", 0.347, 0.5996, 0.0341], ["O", "4e", 0.397, 0.2104, 0.1121]], "relaxed_in": "HSE06+D3", "starting_structure": "a measured one from the Crystallography Open Database"}, "notes_on_the_results": {"notes": ["Elastic constants in GPa (atoms relaxed under strains of about 1%, x along a and y in the plane of a and b): C₁₁ = 104, C₁₂ = 17.8, C₁₃ = 30.6, C₂₂ = 93.3, C₂₃ = 31.7, C₃₃ = 72.3, C₄₄ = 26.6, C₅₅ = 14.7, C₆₆ = 17.7, C₁₅ = 3.1, C₂₅ = −7.0, C₃₅ = −2.4, C₄₆ = −7.9.", "A polycrystal, by Hill's mean: bulk modulus 47.5 GPa, shear modulus 22.2 GPa, Young's modulus 57.7 GPa, Poisson's ratio 0.30.", "Held at HSE06+D3's lattice and not its own, and with its atoms relaxed, r²SCAN+rVV10 gives a bulk modulus of 56.2 GPa and a shear modulus of 23.6 GPa."], "on_the_method": {"caveats": ["D3's coefficients change steeply with this crystal's size, which may have given it a false cell, energy, modulus or magnetic order."]}}, "run_times": {"this_calculation": ["r²SCAN+rVV10 relaxation in a fixed cell for the elastic constants, 9 runs (24 atoms, 60 k-points): from 76 s to 4.2 min (both of those: 7 steps) on 16 vCPUs, summing to 19 min.", "HSE06+D3 relaxation in a fixed cell for the elastic constants, 8 runs (24 atoms, 20 k-points): from 5.7 min to 18 min (both of those: 6 steps) on 16 vCPUs, summing to 88 min.", "r²SCAN+rVV10 single point for the elastic constants, 8 runs (24 atoms, 20 k-points): 16 to 22 s each on 4 vCPUs (AMD EPYC), summing to 2.5 min.", "r²SCAN+rVV10 single point for the elastic constants, 8 runs (24 atoms, 60 k-points): 8 to 23 s each on 16 vCPUs, summing to 2.1 min.", "Together these used 29 vCPU-hours."]}}